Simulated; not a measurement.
{"formula": "Y5Co3", "space_group": "I4/mcm", "property": "magnetic ordering temperature, exchange couplings and magnons", "method": {"name": "r²SCAN linear response, with a classical Monte Carlo", "program": "The DFT code and UppASD 6.0.2"}, "notes": ["The spins are turned slightly, with all the electrons free to relax, and the energy is mapped on E = −Σ J e·e over pairs of unit vectors, so a positive J favours parallel spins.", "The model leaves out anisotropy, which can hold a collinear order against a small gain.", "The Curie–Weiss temperature is much rougher than an ordering temperature, and can have the wrong sign where couplings compete.", "A coupling's neighbours are the number of such pairs that an atom of its first site has, on average.", "An element's sites are numbered as they come in the structure.", "The remaining notes are on the crystal's structure and ground state.", "r²SCAN puts the magnetic metals Cr, Fe and Co too low in energy beside many of their compounds, so one that has been made can seem unstable, most of all where that element is among its competing phases.", "r²SCAN can give a metal moments that are too large, or that the real one lacks, and can choose the wrong order."], "caution": "Some of these results are doubtful; see the notes after them.", "structure": {"cell": {"a": 7.139, "c": 14.472}, "sites": [["Y", "4c", 0, 0, 0], ["Y", "16l", 0.1764, 0.6764, 0.1458], ["Co", "4a", 0, 0, 0.25], ["Co", "8h", 0.3924, 0.8924, 0]], "relaxed_in": "r²SCAN", "starting_structure": "a calculated one from the Alexandria database"}, "values": {"curie_temperature_K": null, "mean_field_temperature_K": 549, "curie_weiss_temperature_K": 121, "model_keeps_the_order": false, "magnon_bandwidth_meV": null, "mean_spins_by_hirshfeld_partitioning_μB": {"Co1": 1.12, "Co2": 1.06}, "chief_couplings": [{"pair": "Co2–Co2", "distance_Å": 2.17, "neighbours": 1, "spins": "parallel", "J_meV": 102.2}, {"pair": "Co2–Co2", "distance_Å": 4.11, "neighbours": 4, "spins": "parallel", "J_meV": 4.5}, {"pair": "Co2–Co2", "distance_Å": 5.81, "neighbours": 2, "spins": "parallel", "J_meV": -8.2}, {"pair": "Co2–Co2", "distance_Å": 6.23, "neighbours": 4, "spins": "parallel", "J_meV": 5.6}, {"pair": "Co1–Co2", "distance_Å": 4.64, "neighbours": 8, "spins": "opposed", "J_meV": -7.1}, {"pair": "Co1–Co2", "distance_Å": 5.7, "neighbours": 8, "spins": "opposed", "J_meV": -2.2}, {"pair": "Co1–Co1", "distance_Å": 7.24, "neighbours": 2, "spins": "parallel", "J_meV": -12.0}]}, "ground_state": {"method": "r²SCAN", "program": "dft", "energy_above_hull_meV_per_atom": 72, "magnetic_order": "ferrimagnetic"}, "notes_on_the_results": {"notes": ["In this calculation it is a metal. The moment on Y1 (0.31 μB) counts as induced, and not as a spin. Induced moments are by Hirshfeld's partitioning. The spins of Co1 and Co2 are given the atoms' own moments, by Hirshfeld's partitioning, since the DFT code's figure for the moment that turns with each is much smaller, or of the other sign. The magnons depend on that choice, and are rough.", "All of one atom's couplings add up to: Co1 +66.7, Co2 +160 meV. In such a sum each counts as positive where it favours this order. The model fades them out between 12 and 24 Å, and each sum is of the faded ones, though the chief couplings are given whole. In the model, parallel spins lie 47 meV per spin above this order, with the structure held.", "Cooled in UppASD, the model ends in a spiral or canted state, 0.38 meV per spin below this order. That gain is 0.6% of the cooled state's energy. In that state the Co1–Co2 pairs at 4.64 Å that are opposed in this order have a mean cosine of −0.89, and the Co1–Co1 pairs at 7.24 Å that are parallel in this order have a mean cosine of +0.57.", "In a classical Monte Carlo (UppASD) the cooled state orders at 189 K, against 549 K in mean field. Since that state isn't the collinear order that was calculated, only the mean-field figure, which is nearly the same for both, is given as a value. Moments this small change their size as they turn, which the model leaves out, so the temperatures may be wrong by a factor of two or more. In a ferrimagnet the Curie–Weiss temperature describes only the susceptibility far above the transition, and says little about the transition itself.", "The response is on a k-mesh of 245 points, with a smearing of 0.1 eV.", "A metal's distant couplings converge slowly. In our test on 142 metals of up to 16 atoms, by the force theorem, a k-mesh 1.5 times as fine, with the couplings faded out by 36 Å, changed the mean-field temperature by a median 1%. It changed those stiffnesses and magnon speeds that we would give as values by a median 3%, and one in ten by over 14%, and it reversed the order's stability against small turns in 9 of the metals."]}, "run_times": {"this_property": ["r²SCAN single point (16 atoms, 75 k-points, spin-polarised, light settings): 24 s on 4 vCPUs (Intel Xeon).", "r²SCAN single point with exchange couplings (16 atoms, 245 k-points, spin-polarised): 11 min on 16 vCPUs (Intel Xeon).", "UppASD, classical Heisenberg Monte Carlo temperature scan with the model's ground state (6 spins and 2,816 couplings per cell, supercells of some thousands of spins): 15 min on 2 vCPUs (Intel Xeon).", "Together these used 3.4 vCPU-hours."]}}